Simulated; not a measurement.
{"formula": "ErMn2Ge2", "space_group": "I4/mmm", "property": "magnetic moments under pressure", "method": {"name": "r²SCAN, from cells of slightly less and more volume with the shape and atoms relaxed, at 0 K", "program": "our DFT code", "known_error": "In our tests of r²SCAN on three strongly magnetic metals, the net moment's fall with pressure was within 12% of the measured one in two of them, but three times too small in YFe₂, and in 29 crystals whose d ln m/d ln V was 1 or more, another meta-GGA found no magnetic order in half, and typically differed by a factor of two in the rest; none of those tests used our PAW files with 4f in the core."}, "notes": ["r²SCAN can give V, Cr or Mn moments that are too large, or that the real metal lacks, and may then make it far too soft. In one test, on ten metals in which a third or more of the atoms were of those elements and had at least 1 μB, three bulk moduli were 24 to 43% below the measured ones, and the rest within 18%.", "The remaining notes are on the crystal's structure and ground state.", "Er is calculated as trivalent, with its 4f electrons held in the core, so their moment and levels are left out. Its PAW file is pslibrary's, regenerated with an added f projector that was set by agreement with VASP.", "r²SCAN can give a metal moments that are too large, or that the real one lacks, and can choose the wrong order.", "r²SCAN's large moments on Mn made several metals' volumes over 5% too large in our tests."], "caution": "The crystal's structure or ground state is in some doubt; see the notes after the results.", "structure": {"cell": {"a": 4.044, "c": 10.847}, "sites": [["Er", "2a", 0, 0, 0], ["Mn", "4d", 0, 0.5, 0.25], ["Ge", "4e", 0, 0, 0.3851]], "relaxed_in": "r²SCAN", "starting_structure": "a calculated one from the Materials Project"}, "values": {"log_moment_slope_with_log_volume": 0.74, "hydrostatic_bulk_modulus_GPa": 86.9}, "ground_state": {"method": "r²SCAN", "program": "our DFT code", "energy_above_hull_meV_per_atom": 0, "magnetic_order_without_4f_moments": "antiferromagnetic"}, "notes_on_the_results": {"notes": ["With 2% less and more volume (steps of 0.02 in ln V), and the shape and atoms relaxed, in the same magnetic order, the pressure changes by +1.81 and −1.67 GPa, which is a bulk modulus of 86.9 GPa. Each 1% of volume changes a by 0.34% and c by 0.32%.", "The integral of the spin density's size, which is 1.60 μB per atom, changes by −1.51% when squeezed and by +1.44% when stretched, so d ln m/d ln V is 0.74.", "The remaining notes are on the crystal's structure and ground state.", "In its magnetic order, a distortion shifts atoms by up to 0.03 Å, which is averaged out in the structure that is given."]}, "run_times": {"this_property": ["Our DFT code, r²SCAN relaxation in a fixed cell, 5 runs (20 atoms, 288 k-points, spin-polarised): from 42 s (1 step) to 99 s (4 steps) on 16 vCPUs (AMD EPYC), summing to 6.0 min."]}}